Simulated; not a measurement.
{"formula": "LiCuVO4", "space_group": "Imma", "property": "infrared spectrum", "method": {"name": "r²SCAN, from the harmonic vibrations at Γ and the Born charges, with those charges from Berry phases, and with the electronic permittivity in HSE06", "program": "dft", "known_error": "In our tests of r²SCAN on 200 measured infrared and Raman lines of 41 crystals, half of the frequencies were within 1.6% and nine in ten within 7%, soft ones worst, but no intensity was compared with a measurement; none of those tests was on a magnet."}, "notes": ["In our tests HSE06's electronic permittivity was 5% below the measured one in MnO, and 7 to 25% below PBEsol+U's in four oxides.", "By symmetry, the optical modes are 5Ag + 2B1g + 4B2g + 4B3g, seen in Raman spectra alone; 8B1u + 6B2u + 6B3u, seen in infrared spectra alone; and 4Au, seen in neither.", "Only a few kinds of bond are examined in naming a mode's motion, so it may also stretch others.", "The magnetic order has less symmetry than the atoms, and the modes are averaged over its domains, so any splitting that it causes is left out.", "The lines are at their harmonic, transverse frequencies. Stability away from Γ wasn't calculated. Intensities are areas, averaged over directions and for a mole of the formula as it's written. A relative one has the largest as 100, and is null where symmetry forbids the line. Brackets give the direction of the field that is absorbed. Only the main shares of the kinetic energy are given.", "The remaining notes are on the crystal's structure and ground state.", "r²SCAN can choose the wrong magnetic order, or give one to a crystal that really has none."], "caution": "The crystal's structure or ground state is in some doubt; see the notes after the results.", "structure": {"cell": {"a": 5.739, "b": 5.638, "c": 8.763}, "sites": [["Li", "4a", 0, 0, 0], ["Cu", "4c", 0.25, 0.25, 0.25], ["V", "4e", 0, 0.25, 0.6336], ["O", "8h", 0, 0.0134, 0.251], ["O", "8i", 0.2363, 0.25, 0.5231]], "relaxed_in": "r²SCAN", "starting_structure": "a calculated one from the Materials Project"}, "values": {"infrared_active_lines": 20, "strongest_line_cm-1": 631, "its_intensity_km_per_mol": 2111, "total_intensity_km_per_mol": 5463, "highest_polar_longitudinal_frequency_cm-1": 963, "lines": [{"frequency_cm-1": 108, "symmetry": "B3u (∥ a)", "relative_intensity": 0, "raman_active": false, "kinetic_energy": "Cu 97%"}, {"frequency_cm-1": 146, "symmetry": "B1u (∥ c)", "relative_intensity": 8, "raman_active": false, "kinetic_energy": "Cu 60%, O 20%, V 17%"}, {"frequency_cm-1": 154, "symmetry": "Ag", "relative_intensity": null, "raman_active": true, "kinetic_energy": "V 52%, O 48%", "motion": "shifts VO₄ groups"}, {"frequency_cm-1": 161, "symmetry": "B2g", "relative_intensity": null, "raman_active": true, "kinetic_energy": "O 56%, V 44%", "motion": "shifts VO₄ groups"}, {"frequency_cm-1": 175, "symmetry": "B2u (∥ b)", "relative_intensity": 0, "raman_active": false, "kinetic_energy": "Li 61%, O 21%, Cu 18%"}, {"frequency_cm-1": 178, "symmetry": "B3u (∥ a)", "relative_intensity": 0, "raman_active": false, "kinetic_energy": "Cu 44%, O 30%, V 24%"}, {"frequency_cm-1": 190, "symmetry": "B3g", "relative_intensity": null, "raman_active": true, "kinetic_energy": "O 60%, V 40%", "motion": "shifts VO₄ groups"}, {"frequency_cm-1": 191, "symmetry": "Au", "relative_intensity": null, "raman_active": false, "kinetic_energy": "Cu 82%"}, {"frequency_cm-1": 213, "symmetry": "B2g", "relative_intensity": null, "raman_active": true, "kinetic_energy": "O 83%, V 17%", "motion": "turns VO₄ groups"}, {"frequency_cm-1": 234, "symmetry": "B1g", "relative_intensity": null, "raman_active": true, "kinetic_energy": "O 100%", "motion": "turns VO₄ groups"}, {"frequency_cm-1": 238, "symmetry": "B3u (∥ a)", "relative_intensity": 0, "raman_active": false, "kinetic_energy": "O 84%"}, {"frequency_cm-1": 241, "symmetry": "B2u (∥ b)", "relative_intensity": 5, "raman_active": false, "kinetic_energy": "O 54%, Li 36%"}, {"frequency_cm-1": 245, "symmetry": "B1u (∥ c)", "relative_intensity": 7, "raman_active": false, "kinetic_energy": "Li 65%, Cu 31%"}, {"frequency_cm-1": 250, "symmetry": "B3g", "relative_intensity": null, "raman_active": true, "kinetic_energy": "O 85%, V 15%", "motion": "turns VO₄ groups"}, {"frequency_cm-1": 282, "symmetry": "B1u (∥ c)", "relative_intensity": 13, "raman_active": false, "kinetic_energy": "Cu 46%, Li 28%, O 23%"}, {"frequency_cm-1": 298, "symmetry": "B2u (∥ b)", "relative_intensity": 0, "raman_active": false, "kinetic_energy": "O 44%, Li 33%, V 22%", "motion": "bends VO₄ groups"}, {"frequency_cm-1": 301, "symmetry": "Au", "relative_intensity": null, "raman_active": false, "kinetic_energy": "Li 73%, O 17%"}, {"frequency_cm-1": 306, "symmetry": "Ag", "relative_intensity": null, "raman_active": true, "kinetic_energy": "O 100%", "motion": "bends VO₄ groups"}, {"frequency_cm-1": 328, "symmetry": "B3u (∥ a)", "relative_intensity": 25, "raman_active": false, "kinetic_energy": "Li 88%"}, {"frequency_cm-1": 330, "symmetry": "B2u (∥ b)", "relative_intensity": 7, "raman_active": false, "kinetic_energy": "Li 58%, O 41%"}, {"frequency_cm-1": 344, "symmetry": "Au", "relative_intensity": null, "raman_active": false, "kinetic_energy": "O 75%, Li 23%"}, {"frequency_cm-1": 351, "symmetry": "B1g", "relative_intensity": null, "raman_active": true, "kinetic_energy": "O 100%", "motion": "bends VO₄ groups"}, {"frequency_cm-1": 371, "symmetry": "B1u (∥ c)", "relative_intensity": 0, "raman_active": false, "kinetic_energy": "O 70%, V 16%", "motion": "bends VO₄ groups"}, {"frequency_cm-1": 394, "symmetry": "B2u (∥ b)", "relative_intensity": 2, "raman_active": false, "kinetic_energy": "O 39%, Cu 36%, V 17%", "motion": "stretches Cu–O"}, {"frequency_cm-1": 410, "symmetry": "B3g", "relative_intensity": null, "raman_active": true, "kinetic_energy": "O 97%", "motion": "bends VO₄ groups"}, {"frequency_cm-1": 434, "symmetry": "B1u (∥ c)", "relative_intensity": 0, "raman_active": false, "kinetic_energy": "O 76%", "motion": "bends VO₄ groups"}, {"frequency_cm-1": 449, "symmetry": "B1u (∥ c)", "relative_intensity": 0, "raman_active": false, "kinetic_energy": "Li 84%"}, {"frequency_cm-1": 455, "symmetry": "Ag", "relative_intensity": null, "raman_active": true, "kinetic_energy": "O 84%, V 16%", "motion": "bends VO₄ groups"}, {"frequency_cm-1": 466, "symmetry": "B3u (∥ a)", "relative_intensity": 15, "raman_active": false, "kinetic_energy": "O 78%, Cu 21%", "motion": "stretches Cu–O"}, {"frequency_cm-1": 499, "symmetry": "Au", "relative_intensity": null, "raman_active": false, "kinetic_energy": "O 94%", "motion": "bends VO₄ groups"}, {"frequency_cm-1": 514, "symmetry": "B2g", "relative_intensity": null, "raman_active": true, "kinetic_energy": "O 98%", "motion": "bends VO₄ groups"}, {"frequency_cm-1": 601, "symmetry": "B3g", "relative_intensity": null, "raman_active": true, "kinetic_energy": "O 58%, V 42%", "motion": "stretches V–O antisymmetrically"}, {"frequency_cm-1": 631, "symmetry": "B2u (∥ b)", "relative_intensity": 100, "raman_active": false, "kinetic_energy": "O 67%, V 32%", "motion": "stretches V–O antisymmetrically"}, {"frequency_cm-1": 710, "symmetry": "B1u (∥ c)", "relative_intensity": 23, "raman_active": false, "kinetic_energy": "O 79%, V 19%", "motion": "stretches V–O"}, {"frequency_cm-1": 740, "symmetry": "Ag", "relative_intensity": null, "raman_active": true, "kinetic_energy": "O 83%, V 17%", "motion": "stretches V–O"}, {"frequency_cm-1": 851, "symmetry": "B2g", "relative_intensity": null, "raman_active": true, "kinetic_energy": "O 63%, V 37%", "motion": "stretches V–O antisymmetrically"}, {"frequency_cm-1": 875, "symmetry": "B3u (∥ a)", "relative_intensity": 36, "raman_active": false, "kinetic_energy": "O 64%, V 35%", "motion": "stretches V–O antisymmetrically"}, {"frequency_cm-1": 883, "symmetry": "B1u (∥ c)", "relative_intensity": 16, "raman_active": false, "kinetic_energy": "O 86%", "motion": "stretches V–O"}, {"frequency_cm-1": 888, "symmetry": "Ag", "relative_intensity": null, "raman_active": true, "kinetic_energy": "O 86%", "motion": "stretches V–O"}]}, "ground_state": {"method": "r²SCAN", "program": "dft", "energy_above_hull_meV_per_atom": 5, "magnetic_order": "antiferromagnetic"}, "notes_on_the_results": {"notes": ["The Born charges, as means over directions and each element's atoms, are 1.35 for Li, 2.14 for Cu, 3.89 for V and −1.84 for O. A line's dipole needn't follow from the mean Born charges, since their principal values run from 0.89 to 1.66 for Li, from 1.28 to 2.70 for Cu, from 3.30 to 5.02 for V and from −3.93 to −0.90 for O.", "The remaining notes are on the crystal's structure and ground state.", "The crystal's relaxation moved far from the starting structure.", "Learned potentials relaxed some other structures of this formula and put them higher, and DFT didn't calculate them, so one may still be lower.", "Without a U, the gap in r²SCAN of a compound with moments on an open d shell can be several times too narrow."]}, "run_times": {"this_property": ["r²SCAN finite-difference Γ-point phonons with their ground state (28 atoms, 100 k-points, spin-polarised): 11 min on 16 vCPUs (AMD EPYC).", "r²SCAN single point with Berry-phase polarisation, 51 runs (28 atoms, 7×7×7 k-mesh, spin-polarised): 40 s to 5.8 min each on 16 vCPUs, summing to 89 min.", "HSE06 single point (28 atoms, 30 k-points, spin-polarised): 46 s on 16 vCPUs (AMD EPYC).", "HSE06 DFPT permittivity and Born charges with their ground state (28 atoms, 30 k-points, further k-points of its own for the field's response, spin-polarised): 7.5 min on 32 vCPUs (Intel Xeon).", "Together these used 31 vCPU-hours."]}}